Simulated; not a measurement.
{"formula": "HgGaSbTe", "space_group": "R3m", "property": "orbital make-up of the electronic states", "method": {"name": "r²SCAN+rVV10, with Löwdin's projections of the states", "program": "our DFT code", "known_error": "In our tests on 61 crystals, our DFT code and VASP agreed within 0.05 eV on a centre and 1 point on a share nine times in ten, but another choice of orbitals often changes a share by 10 to 60% of itself, and typically moves a centre by 0.1 eV, or by 0.3 for an early metal's d and 0.7 for a metal's p."}, "notes": ["Our DFT code projects the states on free atoms' orbitals, made orthogonal by Löwdin's method, and our own script averages over energy, so counts and shares are approximate.", "A shell's centre is the mean energy of the middle 80% of its filled states, over all its element's atoms, and its marks are the means around their 10% and 90% points. Its count includes its share of the bonds, so a formally empty shell has one too.", "Energies are from the Fermi level, and states are counted down to −17 eV. A shell may have gaps between its marks, so its centre is a mean and needn't be a level. Weight in a distant band can pull a mark far out, and the centre too.", "Densities of states are of both spins, and are converged to about 5%, except beside narrow peaks and in dips. Those at the Fermi level are averaged over about 0.1 eV, so beside a steep edge they take in its tail.", "The rest of the states lies in shells that aren't named, such as most elements' outer s, or in no orbital, as between the atoms. Most metals' empty p shells aren't projected on, so their neighbours' counts and shares take in part of that weight.", "These states are calculated without spin–orbit coupling, which would split Hg 5d, Sb 5p and Te 5p."], "caution": "The crystal's structure or ground state is in some doubt; see the notes after the results.", "structure": {"cell": {"a": 4.422, "c": 22.21}, "sites": [["Hg", "3a", 0, 0, 0], ["Ga", "3a", 0, 0, 0.4921], ["Sb", "3a", 0, 0, 0.1227], ["Te", "3a", 0, 0, 0.611]], "relaxed_in": "r²SCAN+rVV10", "starting_structure": "a calculated one, made by putting other elements into a structure from the Materials Project or the Crystallography Open Database and relaxing it with the learned potential PET-OMat"}, "values": {"filled_shells": {"Hg 5d": {"electrons_per_atom": 9.9, "centre_eV": -7.28, "lower_mark_eV": -7.6, "upper_mark_eV": -6.5}, "Ga 4s": {"electrons_per_atom": 1.2, "centre_eV": -7.07, "lower_mark_eV": -11.2, "upper_mark_eV": -3.8}, "Ga 4p": {"electrons_per_atom": 2.0, "centre_eV": null, "lower_mark_eV": null, "upper_mark_eV": -1.6}, "Sb 5s": {"electrons_per_atom": 1.5, "centre_eV": -9.66, "lower_mark_eV": -10.8, "upper_mark_eV": -5.1}, "Sb 5p": {"electrons_per_atom": 3.5, "centre_eV": -2.88, "lower_mark_eV": -6.6, "upper_mark_eV": -1.1}, "Te 5s": {"electrons_per_atom": 1.8, "centre_eV": -11.49, "lower_mark_eV": -12.1, "upper_mark_eV": -6.5}, "Te 5p": {"electrons_per_atom": 4.7, "centre_eV": -2.73, "lower_mark_eV": -6.4, "upper_mark_eV": -0.9}}, "states_at_the_fermi_level_per_eV_per_atom": 0.002, "mean_states_per_eV_per_atom_in_ranges_from_the_fermi_level": {"−1.5 to 0 eV": 0.41, "−0.3 to 0 eV": 0.06, "0 to 0.3 eV": 0.001, "0 to 1.5 eV": 0.097}, "shares_at_the_fermi_level_percent": {"Te 5p": 56, "Sb 5p": 31, "Ga 4p": 5, "Hg 5d": 5, "the rest": 2}, "states_at_the_fermi_level_per_eV_per_atom_of_its_element": {"Hg 5d": 0.0, "Ga 4s": 0.0, "Ga 4p": 0.0, "Sb 5s": 0.0, "Sb 5p": 0.003, "Te 5s": 0.0, "Te 5p": 0.005}}, "ground_state": {"method": "r²SCAN+rVV10", "program": "our DFT code", "energy_above_hull_meV_per_atom": 29, "magnetic_order": "none"}, "notes_on_the_results": {"notes": ["Part of Ga 4p lies far down, among the s bands, which pull its lower mark down to −10.6 eV, and can pull its centre too, which comes out at −4.32 eV, so neither is given as a value.", "Within 1.5 eV of the Fermi level the density of states, per eV and atom and averaged over about 0.1 eV, is highest (0.93) at the lower end of that range. Unaveraged, it is under 0.002, as in a gap or a very light band, from about +0.01 to +0.36 eV.", "The remaining notes are on the crystal's structure and ground state.", "The ground state's bands, in r²SCAN+rVV10, touch or overlap only slightly, and that functional can close a real gap."]}, "run_times": {"this_property": ["Our DFT code, r²SCAN+rVV10 single point with density of states (4 atoms, 10×10×10 k-mesh, 17×17×17 k-mesh for the density of states): 33 s on 16 vCPUs (AMD EPYC)."]}}